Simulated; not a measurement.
{"formula": "CaPd3F9", "space_group": "Cc", "property": "magnetic ordering temperature, exchange couplings and magnons", "method": {"name": "r²SCAN fit to collinear orders' energies, with a classical Monte Carlo", "program": "The DFT code and UppASD 6.0.2", "known_error": "On insulators in our tests, it came within a quarter of the measured ordering temperature for 8 of 17, and was mostly too high."}, "notes": ["These values belong to the calculated collinear order, which may well not be the real one, and another order would have others.", "The couplings are from the energies of collinear orders, with the relaxed crystal held. 23 runs were made, in cells of up to 52 atoms. The k-meshes have 30 to 60 points.", "The model leaves out anisotropy, which can hold a collinear order against a small gain.", "The Curie–Weiss temperature is much rougher than an ordering temperature, and can have the wrong sign where couplings compete.", "A coupling's neighbours are the number of such pairs that an atom of its first site has, on average.", "An element's sites are numbered as they come in the structure.", "The remaining notes are on the crystal's structure and ground state.", "r²SCAN can choose the wrong magnetic order, or give one to a crystal that really has none."], "caution": "The crystal's structure or ground state is in some doubt; see the notes after the results.", "structure": {"cell": {"a": 16.417, "b": 4.981, "c": 11.683, "beta": 128.84}, "sites": [["Ca", "4a", 0, 0.1899, 0], ["Pd", "4a", 0.1072, 0.2924, 0.4019], ["Pd", "4a", 0.2497, 0.0762, 0.2641], ["Pd", "4a", 0.3819, 0.2529, 0.1188], ["F", "4a", 0.018, 0.4317, 0.7207], ["F", "4a", 0.08, 0.4317, 0.5409], ["F", "4a", 0.1229, 0.094, 0.2497], ["F", "4a", 0.158, 0.05, 0.0494], ["F", "4a", 0.2498, 0.4564, 0.0197], ["F", "4a", 0.3409, 0.1093, 0.4777], ["F", "4a", 0.3758, 0.0866, 0.2737], ["F", "4a", 0.3915, 0.3848, 0.9704], ["F", "4a", 0.4708, 0.4536, 0.7975]], "relaxed_in": "r²SCAN", "starting_structure": "a calculated one from the Alexandria database"}, "values": {"neel_temperature_K": null, "mean_field_temperature_K": null, "curie_weiss_temperature_K": -169, "model_keeps_the_order": false, "magnon_bandwidth_meV": null, "mean_spins_with_what_they_induce_μB": {"Pd1": 2.0, "Pd3": 1.0}, "chief_couplings": [{"pair": "Pd1–Pd3", "distance_Å": 3.81, "neighbours": 1, "spins": "opposed", "J_meV": 2.1}, {"pair": "Pd1–Pd3", "distance_Å": 4.06, "neighbours": 1, "spins": "opposed", "J_meV": -45.2}, {"pair": "Pd1–Pd3", "distance_Å": 4.19, "neighbours": 1, "spins": "parallel", "J_meV": 9.4}, {"pair": "Pd1–Pd3", "distance_Å": 4.45, "neighbours": 1, "spins": "parallel", "J_meV": -1.9}, {"pair": "Pd1–Pd3", "distance_Å": 6.57, "neighbours": 1, "spins": "opposed", "J_meV": -9.5}, {"pair": "Pd1–Pd3", "distance_Å": 7.07, "neighbours": 1, "spins": "opposed", "J_meV": 6.0}, {"pair": "Pd1–Pd1", "distance_Å": 4.98, "neighbours": 2, "spins": "parallel", "J_meV": -2.0}, {"pair": "Pd1–Pd1", "distance_Å": 6.2, "neighbours": 2, "spins": "opposed", "J_meV": -4.3}, {"pair": "Pd1–Pd1", "distance_Å": 6.45, "neighbours": 2, "spins": "opposed", "J_meV": 1.5}, {"pair": "Pd1–Pd1", "distance_Å": 6.53, "neighbours": 2, "spins": "opposed", "J_meV": -3.4}, {"pair": "Pd3–Pd3", "distance_Å": 4.98, "neighbours": 2, "spins": "parallel", "J_meV": 2.0}, {"pair": "Pd3–Pd3", "distance_Å": 6.34, "neighbours": 2, "spins": "opposed", "J_meV": 2.9}, {"pair": "Pd3–Pd3", "distance_Å": 6.36, "neighbours": 2, "spins": "opposed", "J_meV": 4.0}, {"pair": "Pd3–Pd3", "distance_Å": 6.43, "neighbours": 2, "spins": "opposed", "J_meV": -7.0}]}, "ground_state": {"method": "r²SCAN", "program": "dft", "energy_above_hull_meV_per_atom": 98, "magnetic_order": "antiferromagnetic"}, "notes_on_the_results": {"notes": ["They are fitted to E = −Σ J e·e over pairs of unit vectors, so a positive J favours parallel spins. There are 16 couplings, out to 7.4 Å, which take in those of longer bonds. Of the couplings, 2 are too small to tell from none, and taken as none. The fit misses the energies by 0.45 meV per spin, where those energies span 64 meV per spin.", "All of one atom's couplings add up to: Pd1 +62.4, Pd3 +58.3 meV. In such a sum each counts as positive where it favours this order. In the model, parallel spins lie 53 meV per spin above this order, with the structure held.", "Cooled in UppASD, the model ends in a spiral or canted state, 1.8 meV per spin below this order. That gain is 5.5% of the cooled state's energy. In that state the Pd1–Pd3 pairs at 4.19 Å that are parallel in this order have a mean cosine of +0.64, and the Pd1–Pd3 pairs at 7.07 Å that are opposed in this order have a mean cosine of +0.50.", "In a classical Monte Carlo (UppASD) the cooled state orders at 50 K, against 248 K in mean field. Since that state isn't the collinear order that was calculated, neither of its temperatures is given as a value.", "With the same couplings, quantum spins that all had one S would have mean-field and Curie–Weiss temperatures (S + 1)/S times as large as these classical ones. But the model's moments differ in size, and if the real spins do too, no such factor holds.", "The remaining notes are on the crystal's structure and ground state.", "The crystal's relaxation moved far from the starting structure.", "Without a U, the gap in r²SCAN of a compound with moments on an open d shell can be several times too narrow."]}, "run_times": {"this_property": ["r²SCAN single point, 23 runs (spin-polarised): from 12 s (26 atoms, 60 k-points) to 3.2 min (52 atoms, 36 k-points) on 16 vCPUs, summing to 35 min.", "UppASD, classical Heisenberg Monte Carlo temperature scan with the model's ground state (4 spins and 28 couplings per cell, supercells of some thousands of spins): 38 s on 16 vCPUs (AMD EPYC).", "Together these used 9.6 vCPU-hours."]}}